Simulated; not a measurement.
{"formula": "Sc2CrF8", "space_group": "C2/m", "property": "band gap", "method": {"name": "HSE06, without phonons or spin–orbit coupling", "program": "dft", "known_error": "In our tests on 44 magnetic insulators of 3d metals, HSE06 missed the measured gap, mostly an edge of absorption, by 0.7 eV on average, and was usually too wide."}, "notes": ["The least direct gap is taken within one spin.", "Excitations within a partly filled d shell can absorb light far below this gap.", "Coordinates of k are in the reciprocal axes of the conventional cell.", "The remaining notes are on the crystal's structure and ground state.", "r²SCAN+U can choose the wrong magnetic order, or give one to a crystal that really has none."], "caution": "The crystal's structure or ground state is in some doubt; see the notes after the results.", "values": {"band_gap_eV": 3.76, "gap_type": "indirect", "valence_top_at": "zone-boundary point k = (1, 0, 0)", "conduction_bottom_at": "Γ", "least_direct_gap_eV": 3.98, "least_direct_gap_at": "Γ", "sizes_of_the_largest_moments_within_atomic_spheres_μB": {"Cr": 3.1}}, "structure": {"cell": {"a": 8.572, "b": 6.481, "c": 5.165, "beta": 102.71}, "sites": [["Sc", "4i", 0.3191, 0, 0.5637], ["Cr", "2a", 0, 0, 0], ["F", "4i", 0.1684, 0, 0.8057], ["F", "4i", 0.4399, 0, 0.2612], ["F", "8j", 0.1478, 0.1926, 0.3108]], "relaxed_in": "r²SCAN+U (U = 1 eV on Cr)", "starting_structure": "a calculated one from the Alexandria database"}, "ground_state": {"method": "r²SCAN+U", "program": "dft", "energy_above_hull_meV_per_atom": 37, "band_gap_eV": 1.9, "magnetic_order": "ferromagnetic", "kind_of_order_is_decided_in_this_method": false}, "notes_on_the_results": {"notes": ["Both edges belong to the majority spin.", "The remaining notes are on the crystal's structure and ground state.", "The lowest calculated mixture of competing phases rests on the fitted energy of Cr, with which that metal's compounds are usually off by 0.1 eV for each of its atoms, and seldom by over 0.3. Alloys and other metal-rich compounds of Cr are left out in r²SCAN+U, and one of them might lower the mixture.", "The magnetic order is undecided, since the lowest states are too close to rank with confidence.", "The gap depends on the order: in r²SCAN+U and on the same k-points, another state, with opposed spins and no net moment, has a gap that is 0.26 eV wider."]}, "run_times": {"this_property": ["HSE06 single point with band energies (11 atoms, 50 k-points, bands at 7 k-points, spin-polarised): 24 s on 16 vCPUs (AMD EPYC)."]}}